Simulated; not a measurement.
{"material": "amorphous Al₆₀Si₂₁Ge₁₀Y₉ oxide", "family": "silicate glasses and oxynitrides", "design": {"base": "Al", "second": "Si", "second_percent": 21, "third": "Ge", "third_percent": 10, "fourth": "Y", "fourth_percent": 9, "nitrogen": 0}, "nominal_atomic_percent": {"Al": 22.6, "Ge": 3.77, "O": 62.34, "Si": 7.91, "Y": 3.39}, "method": "One cell of this glass, which learned potentials quenched from the melt and DFT then relaxed. One cell's values scatter about the glass's. Springs kept the hot anions from pairing. So fast a quench leaves more disorder than a real glass has, and the composition may really crystallise or unmix. VASP then calculated the cells in r²SCAN+rVV10 at one k-point, without spin. A cell counts as relaxed if no force is over 0.15 eV/Å. A learned potential proposes how the ions follow a strain or a field, and directions in which it slides are pinned. That can leave one cell's modulus a fifth too high. The moduli are Voigt's averages, an upper bound. Neighbours are counted within 1.32 times the cation's usual distance to its three nearest anions, and their means are over the cations. The mean bond length averages each kind of bond's median. The formation energy is from the elements' crystals and molecules, whose runs had their own cutoff and k-meshes, with no correction. The electrons' responses are plain r²SCAN's. The spectrum is of independent electrons on a finer mesh, with the empty bands raised by HSE06's shift. Tauc's line is fitted where α is 30,000 to 200,000 per cm, and no gap is given where it ends well below the cells' lowest transitions. The index is at 633 nm, from ε∞ in a finite field, with that spectrum's dispersion.", "check_against_measurements": {"summary": "Against measurements on dense films and bulk glasses of oxides and oxynitrides, this method's mean error, and its root-mean-square error in a change, were: density 1% low and 5% (45 cases); Young's modulus 18% low and 21% (29 cases); index 1% high and 3% (34 cases); dielectric constant κ 3% low and 37% (76 cases); Tauc gap 13% low and 23% (31 cases, and 1 with no value). Over amorphous materials of all sorts, they were 1% high and 2% for 50 bond lengths, and 1% high and 13% for 53 coordination numbers. No formation energy or thermal conductivity was compared.", "properties": {"density": {"bar": "met", "least_change_taken_as_resolved": "12%"}, "Young's modulus": {"bar": "missed, with an error in a change of 21% (23% among films), against a bar of 11% and 64% for predicting no change", "least_change_taken_as_resolved": "26%"}, "refractive index": {"bar": "missed, with an error in a change of 4.1% among films, against a bar of 3.5% and 19% for predicting no change", "least_change_taken_as_resolved": "7%"}, "dielectric constant κ": {"bar": "missed, with an error in a change of 37% (45% among films), against a bar of 15% and 90% for predicting no change", "least_change_taken_as_resolved": "57%"}, "Tauc gap": {"bar": "missed, with an error in a change of 23%, against a bar of 9% and 39% for predicting no change", "least_change_taken_as_resolved": "26%"}, "mean bond length": {"bar": "missed, with an error in a change of 2.7% among films, against a bar of 2% and 22% for predicting no change", "least_change_taken_as_resolved": "4%"}, "mean coordination number": {"bar": "missed, with an error in a change of 13% (15% among films), against a bar of 10% and 69% for predicting no change", "least_change_taken_as_resolved": "17%"}}}, "atoms_in_the_cell": {"Al": 22, "Ge": 4, "O": 63, "Si": 8, "Y": 4}, "density_g_per_cm3": 3.323, "youngs_modulus_gpa": 108.31, "mean_coordination": 4.474, "mean_bond_length_angstrom": 1.833, "formation_energy_ev_per_atom": -3.04, "bulk_modulus_gpa": 88.032, "shear_modulus_gpa": 41.82, "failures": [], "structure_from_the_learned_potential": {"cubic_cell_side_angstrom": 10.748, "positions_angstrom": {"Al": [[2.291, 8.149, 3.451], [9.737, 4.126, 4.329], [8.273, 3.306, 6.805], [3.112, 7.669, 6.426], [1.284, 5.074, 6.506], [9.846, 0.24, 7.27], [4.162, 4.983, 6.756], [10.505, 8.6, 9.592], [2.119, 3.549, 4.408], [5.759, 5.398, 1.879], [5.523, 1.055, 2.798], [7.46, 3.199, 3.486], [4.163, 7.785, 0.743], [4.124, 9.584, 8.735], [1.044, 7.502, 1.157], [6.73, 9.762, 7.102], [2.515, 0.822, 3.188], [0.094, 7.077, 4.742], [9.831, 5.778, 8.089], [1.406, 0.39, 9.278], [10.18, 1.564, 2.409], [2.63, 6.939, 9.027]], "Ge": [[7.612, 7.742, 9.161], [1.718, 4.385, 1.324], [5.353, 5.483, 9.831], [5.214, 6.605, 4.384]], "O": [[4.42, 9.162, 10.426], [2.538, 6.02, 7.512], [8.203, 3.697, 5.106], [1.902, 0.75, 0.118], [10.019, 5.438, 9.864], [4.513, 6.6, 5.999], [9.468, 5.879, 4.095], [0.009, 3.937, 1.268], [5.583, 10.545, 8.313], [7.325, 4.965, 2.802], [8.305, 10.382, 7.131], [6.485, 10.524, 2.016], [4.451, 1.838, 6.634], [1.957, 7.375, 5.093], [6.072, 9.681, 5.475], [2.26, 4.4, 2.94], [9.876, 0.009, 3.34], [4.366, 1.385, 10.267], [6.641, 8.17, 7.825], [8.53, 4.715, 7.687], [10.157, 8.668, 4.854], [2.777, 4.287, 5.879], [1.673, 5.944, 0.587], [3.591, 8.09, 8.062], [1.261, 1.754, 8.089], [10.725, 6.313, 6.472], [4.853, 4.519, 8.417], [5.547, 7.063, 1.445], [0.28, 0.143, 5.885], [2.677, 3.293, 0.322], [0.752, 7.335, 2.959], [5.409, 4.161, 5.802], [1.128, 1.635, 2.495], [3.47, 9.453, 5.918], [8.357, 3.71, 0.412], [2.749, 10.548, 8.383], [5.478, 4.418, 0.443], [10.656, 10.256, 8.797], [2.576, 1.891, 4.589], [10.305, 2.775, 9.764], [6.85, 2.3, 6.903], [8.304, 7.498, 2.404], [10.452, 8.627, 0.628], [8.999, 1.144, 1.118], [9.334, 7.556, 8.665], [2.714, 8.191, 1.684], [6.926, 6.863, 4.559], [0.484, 4.287, 7.855], [9.253, 2.878, 3.158], [6.079, 2.125, 4.273], [7.769, 9.007, 10.402], [6.767, 2.374, 1.997], [4.305, 0.046, 3.813], [1.324, 7.852, 9.634], [1.664, 9.943, 3.798], [6.921, 6.237, 9.728], [4.742, 5.354, 3.326], [3.939, 6.525, 10.147], [3.8, 1.418, 1.983], [9.621, 2.124, 7.298], [7.071, 1.661, 10.135], [0.518, 4.013, 5.081], [4.332, 8.174, 3.907]], "Si": [[9.856, 4.09, 10.666], [3.125, 1.739, 0.491], [5.633, 2.587, 5.803], [4.657, 9.565, 4.796], [8.019, 6.365, 3.447], [0.08, 10.052, 4.467], [0.05, 2.811, 8.249], [7.818, 2.218, 0.703]], "Y": [[8.686, 9.429, 1.769], [2.541, 0.742, 6.416], [6.122, 10.443, 10.657], [5.47, 2.244, 8.691]]}}, "structure_relaxed_by_dft": {"cubic_cell_side_angstrom": 10.731, "positions_angstrom": {"Al": [[2.288, 8.137, 3.449], [9.732, 4.105, 4.307], [8.262, 3.302, 6.797], [3.108, 7.651, 6.421], [1.289, 5.07, 6.496], [9.823, 0.248, 7.269], [4.165, 4.977, 6.751], [10.473, 8.596, 9.58], [2.133, 3.55, 4.401], [5.741, 5.366, 1.882], [5.508, 1.057, 2.787], [7.448, 3.177, 3.482], [4.158, 7.777, 0.751], [4.12, 9.564, 8.721], [1.042, 7.504, 1.153], [6.716, 9.744, 7.082], [2.513, 0.817, 3.184], [0.095, 7.053, 4.73], [9.813, 5.782, 8.07], [1.405, 0.38, 9.266], [10.163, 1.544, 2.396], [2.617, 6.927, 9.019]], "Ge": [[7.593, 7.726, 9.136], [1.726, 4.394, 1.316], [5.345, 5.476, 9.82], [5.21, 6.583, 4.378]], "O": [[4.426, 9.146, 10.411], [2.536, 6.009, 7.502], [8.202, 3.678, 5.095], [1.902, 0.733, 0.124], [10.007, 5.458, 9.847], [4.512, 6.592, 5.995], [9.461, 5.858, 4.088], [0.006, 3.979, 1.292], [5.574, 10.526, 8.29], [7.308, 4.94, 2.803], [8.287, 10.365, 7.124], [6.472, 10.496, 2.019], [4.434, 1.838, 6.621], [1.955, 7.358, 5.088], [6.071, 9.676, 5.45], [2.286, 4.386, 2.928], [9.853, 0.007, 3.335], [4.362, 1.372, 10.252], [6.616, 8.145, 7.796], [8.512, 4.714, 7.677], [10.133, 8.643, 4.843], [2.784, 4.276, 5.877], [1.693, 5.955, 0.578], [3.579, 8.075, 8.055], [1.264, 1.753, 8.09], [10.708, 6.306, 6.462], [4.847, 4.511, 8.4], [5.527, 7.036, 1.465], [0.266, 0.144, 5.884], [2.663, 3.291, 0.3], [0.754, 7.314, 2.952], [5.41, 4.161, 5.788], [1.128, 1.623, 2.477], [3.471, 9.43, 5.911], [8.341, 3.728, 0.421], [2.745, 10.526, 8.369], [5.463, 4.395, 0.443], [10.627, 10.249, 8.786], [2.563, 1.887, 4.582], [10.296, 2.797, 9.773], [6.841, 2.292, 6.89], [8.305, 7.453, 2.367], [10.427, 8.622, 0.632], [8.984, 1.145, 1.104], [9.318, 7.555, 8.636], [2.709, 8.196, 1.683], [6.927, 6.848, 4.551], [0.487, 4.284, 7.842], [9.239, 2.857, 3.144], [6.065, 2.116, 4.263], [7.75, 8.995, 10.379], [6.751, 2.364, 1.988], [4.285, 0.046, 3.799], [1.314, 7.858, 9.613], [1.656, 9.925, 3.807], [6.921, 6.22, 9.725], [4.729, 5.317, 3.332], [3.936, 6.523, 10.132], [3.795, 1.431, 1.983], [9.604, 2.122, 7.307], [7.064, 1.676, 10.102], [0.529, 4.016, 5.065], [4.321, 8.153, 3.895]], "Si": [[9.841, 4.117, 10.667], [3.119, 1.737, 0.489], [5.623, 2.584, 5.794], [4.651, 9.547, 4.78], [8.016, 6.341, 3.434], [0.071, 10.033, 4.467], [0.053, 2.813, 8.254], [7.808, 2.228, 0.694]], "Y": [[8.648, 9.408, 1.78], [2.53, 0.734, 6.404], [6.114, 10.448, 10.634], [5.454, 2.247, 8.676]]}}, "run_times": ["melt and quench on the learned potential PET-MAD-S 1.6 (with VASP's single points, to correct its pressure), 6 runs (98 to 101 atoms): 6,228 to 6,896 s each on 4 vCPUs (AMD EPYC).", "r²SCAN+rVV10 relaxation in VASP, 6 runs (98 to 101 atoms): 314 to 759 s each on 16 vCPUs (AMD EPYC, Intel Xeon).", "r²SCAN response to a field in VASP, 4 runs (98 to 101 atoms): 580 to 1,502 s each on 16 vCPUs (AMD EPYC, Intel Xeon).", "r²SCAN+rVV10 force constants in VASP, 4 runs (98 to 101 atoms): 905 to 1,277 s each on 16 vCPUs (AMD EPYC, Intel Xeon).", "r²SCAN+rVV10 elastic constants in VASP, 6 runs (98 to 101 atoms): 1,300 to 1,836 s each on 16 vCPUs (AMD EPYC, Intel Xeon).", "HSE06 levels in VASP, 4 runs (98 to 101 atoms): 140 to 209 s each on 16 vCPUs (AMD EPYC, Intel Xeon).", "r²SCAN optical spectrum in VASP, 4 runs (98 to 101 atoms): 367 to 1,618 s each on 16 vCPUs (AMD EPYC, Intel Xeon)."]}